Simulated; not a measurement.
{"step": "CH3CH2OH* + Cl* → CH3CH2O* + HCl*", "face": "Cu(111)", "about": "Part of a network of reactions for the thermal atomic layer deposition of Cu on itself. The slab was cut from the crystal at rev-vdW-DF2's lattice (a = 3.608 Å), and is 6.2 Å thick, with its lowest 50% of atoms held. In rev-vdW-DF2's tests of this slab with Cl, CO and an adatom, a finer k-mesh than the energies' moved an energy of adsorption by up to 0.02 eV (1.4%), a wider cell (where the site was the same) by 0.03 eV (2.2%), and more held layers by 0.04 eV (3.0%), where the percentages are of those energies' mean size.", "method": "Plane-wave PAW DFT in our DFT code. rev-vdW-DF2 made the structures and vibrations, from starts that learned potentials proposed, and r²SCAN+rVV10, optB88-vdW and RPBE are single points on those structures. optB88-vdW is close kin to rev-vdW-DF2, so their agreement shows little, and RPBE has no dispersion, so it binds large fragments too weakly. A star marks what is adsorbed. Each fragment is alone in its cell on a clean face, where a film that grows is crowded and rough. Energies are electronic, with no zero-point energy unless they say so. The slab is Cu64, with its lowest 32 atoms held, in a cell of 0.90 nm² by 22.5 Å, with a dipole correction. Its k-mesh is 2×2 shifted for structures and 4×4 shifted for energies, which are extrapolated from a Gaussian smearing of 0.2 eV. Each energy had a search for lower electronic states. rev-vdW-DF2's also tested for a magnet, and the other methods have spin only where it found one. Wavenumbers are with the slab held still, so by the reduced mass the stretch of a bond to one of its atoms is too low, by up to about half where that atom is much the lighter. Reactants and products are each at their lowest found, and apart, from runs that aren't among those timed here. Atoms count as bonded within 1.22 times the sum of their covalent radii plus 0.1 Å, and hollows of different stacking aren't told apart.", "search": "The learned potential PET-MAD began 18 scans and 40 guesses with the bonds half made, and refined the lowest, which it also tried at 24 other places. Another learned potential climbed from 32 copies of the lowest tops. DFT tried 4 of the lowest paths, and a lower one may exist. Moves between sites and conformers are taken to be faster than the step. One calculator jumped between all these structures, which is the likely cause of any warning on its trajectory's energy.", "known_errors": ["Against 15 barriers of small molecules on Ru, Rh, Ir and NiAl, derived from measurements (three are those of functionals that match molecular beams, one of them RPBE), the mean absolute error was 0.41 eV (46% of the mean size) in rev-vdW-DF2, 0.50 (55%) in r²SCAN+rVV10, 0.35 (39%) in optB88-vdW and 0.16 (18%) in RPBE. On average rev-vdW-DF2 put the 7 from the gas 0.56 eV (77%) too low, the 5 splittings on the surface 0.29 eV (31%) too low and the 3 recombinations 0.28 eV (22%) too high. In rev-vdW-DF2, 29 differences between them of over 0.2 eV (0.87 on average) were 58% off, and 86% had the right sign. So rev-vdW-DF2 missed our pass mark (0.2 eV and 25%, with differences under 50% off and 85% right in sign). RPBE met it. Trends between faces are barely tested. No measured case had a halogen, a precursor or a large ligand, or was on Mo or a silicide.", "A random 162 steps were searched again on PET-MAD alone, about three times as hard and from another seed. In rev-vdW-DF2 its top was over 0.1 eV lower (about 14% of a typical barrier) in 24, and that much higher in 11. Only 10 of the lower ones were converged saddles that lead to the products, and those were at most 0.5 eV lower.", "As a test of the program alone, VASP made r²SCAN+rVV10 single points on the same structures for 1099 steps of smaller fragments without spin. Its barriers differed from our DFT code's by a mean 0.004 eV (0.6% of their mean size), and by at most 0.03."], "outcome": "The top is a saddle that was converged on DFT's forces, with a negative curvature along its mode. DFT relaxations from its two sides gave the structures before and after it. Those could stop at 0.05 eV/Å, so either may be a shelf and no true minimum.", "top_above_the_reactants_eV": {"rev-vdW-DF2": 1.09, "r²SCAN+rVV10": 1.19, "optB88-vdW": 1.05, "RPBE": 1.15, "range": "0.14 eV, 12% of their mean size (0.14 eV without RPBE)"}, "reaction_energy_eV": {"rev-vdW-DF2": 1.03, "r²SCAN+rVV10": 1.15, "optB88-vdW": 1.01, "RPBE": 0.95, "range": "0.20 eV, 19% of their mean size (0.14 eV without RPBE)", "signs": "agree"}, "rates": {"about": "By transition-state theory, at kT/h over the highest in free energy of the top and the two sides, with no tunnelling, diffusion or count of equivalent paths. Where two fragments meet, a constant is per site, and is to be multiplied by both coverages. The adsorbate's atoms vibrate harmonically on a rigid slab, with imaginary modes and those under 50 cm⁻¹ raised to that, which understates the entropy of what is loosely bound.", "°C": [200, 300, 400], "forward": {"rev-vdW-DF2_zero_point_change_to_the_top_eV": -0.12, "rev-vdW-DF2_prefactor_over_the_top_at_300_°C_per_s": "4.0e+12", "log10_rate_constant_per_s": {"rev-vdW-DF2": [2.3, 4.1, 5.4], "r²SCAN+rVV10": [1.2, 3.2, 4.6], "optB88-vdW": [2.7, 4.5, 5.7], "RPBE": [1.6, 3.6, 5.0], "range": [1.5, 1.3, 1.1], "range_without_RPBE": [1.5, 1.3, 1.1]}}, "backward": {"rev-vdW-DF2_zero_point_change_to_the_top_eV": 0.01, "rev-vdW-DF2_prefactor_over_the_top_at_300_°C_per_s": "7.2e+11", "log10_rate_constant_per_s": {"rev-vdW-DF2": [11.1, 11.2, 11.3], "r²SCAN+rVV10": [11.3, 11.4, 11.5], "optB88-vdW": [11.3, 11.4, 11.4], "RPBE": [9.6, 10.0, 10.3], "range": [1.7, 1.4, 1.2], "range_without_RPBE": [0.2, 0.2, 0.2]}}}, "in_rev-vdW-DF2": {"apart": {"CH3CH2OH*": "no bond to the slab", "Cl*": "Cl to 3 Cu", "CH3CH2O*": "O to 3 Cu", "HCl*": "no bond to the slab"}, "along_the_path": {"before": {"eV_against_the_top_on_the_structures_mesh": -1.24, "parting_O8–H9_Å": 0.99, "forming_H9–Cl10_Å": 2.28, "bonded": "O to 1 Cu; Cl to 2 Cu"}, "top": {"eV_against_the_top_on_the_structures_mesh": 0.0, "parting_O8–H9_Å": 2.18, "forming_H9–Cl10_Å": 1.31, "bonded": "O to 3 Cu"}, "after": {"eV_against_the_top_on_the_structures_mesh": -0.14, "parting_O8–H9_Å": 4.05, "forming_H9–Cl10_Å": 1.32, "bonded": "O to 3 Cu"}}, "at_the_top": {"bonds_to_the_slab_Å": {"O8–Cu(s)": [2.05, 2.06, 2.09]}, "own_bonds_Å": {"C1–C5": 1.51, "C5–O8": 1.45, "H9–Cl10": 1.31}, "bader_charge_e": -0.6, "bader_charges_e": {"C1": 0.02, "C5": 0.46, "O8": -1.08, "Cl10": -0.32}, "work_function_eV": {"clean": 5.02, "with_it": 4.62}, "d_band_centre_of_the_bonded_atoms_when_clean_eV": -2.44, "largest_move_of_a_slab_atom_Å": 0.11, "wavenumbers_cm-1": "84i 17 39 49 71 127 157 178 205 259 275 384 474 785 848 989 1068 1123 1247 1328 1355 1426 1428 1458 2558 2907 2919 2945 2989 3010", "structure_Å": "C1 0.00 0.00 3.30; H2 0.92 0.03 2.69; H3 0.27 0.25 4.34; H4 -0.40 -1.03 3.28; C5 -1.02 0.98 2.78; H6 -0.63 2.01 2.79; H7 -1.94 0.97 3.39; O8 -1.40 0.66 1.41; H9 -2.84 -0.75 2.25; Cl10 -3.70 -1.29 3.08; Cu(s) -0.08 1.39 0.00; Cu(s) -2.74 1.42 0.07; Cu(s) -1.39 -0.92 0.06"}}, "notes_on_the_results": {"doubts": ["The minimum just before the top, with the reactants side by side, lies 0.12 eV below them apart, so the barrier from there is that much higher."]}, "run_times": ["a search for a fragment's poses with the learned potential PET-MAD (73 atoms): 592 s on 16 vCPUs (AMD EPYC).", "a search for a step's saddles with the learned potential PET-MAD (74 atoms): 2,255 s on 16 vCPUs (Intel Xeon).", "rev-vdW-DF2 search for a saddle and its ends in our DFT code, with the learned potential PET-MAD choosing the steps, 2 runs (74 atoms): 770 to 1,349 s each on 16 vCPUs (Intel Xeon).", "rev-vdW-DF2 relaxation of a slab in our DFT code (64 atoms): 33 s on 16 vCPUs (AMD EPYC).", "rev-vdW-DF2 single point on a slab in our DFT code, with a search for lower electronic states, 3 runs (64 to 74 atoms): 61 to 386 s each on 16 vCPUs (AMD EPYC, Intel Xeon).", "r²SCAN+rVV10 single point on a slab in our DFT code, with a search for lower electronic states, 2 runs (64 to 74 atoms): 156 to 401 s each on 16 vCPUs (AMD EPYC, Intel Xeon).", "optB88-vdW single point on a slab in our DFT code, with a search for lower electronic states, 2 runs (64 to 74 atoms): 51 to 195 s each on 16 vCPUs (AMD EPYC, Intel Xeon).", "RPBE single point on a slab in our DFT code, with a search for lower electronic states, 2 runs (64 to 74 atoms): 42 to 100 s each on 16 vCPUs (AMD EPYC, Intel Xeon).", "searches for saddles and their ends with a learned potential, and not DFT (74 atoms): 40 s on one shared H100.", "rev-vdW-DF2 force constants of an adsorbate by finite differences in our DFT code, 2 runs (74 atoms): 427 to 873 s each on 16 vCPUs (AMD EPYC, Intel Xeon)."]}